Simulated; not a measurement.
{"formula": "RbBaPdF6", "space_group": "Imma", "property": "orbital make-up of the electronic states", "method": {"name": "r²SCAN, with Löwdin's projections of the states", "program": "our DFT code", "known_error": "In our tests on 61 crystals, our DFT code and VASP agreed within 0.05 eV on a centre and 1 point on a share nine times in ten, but another choice of orbitals often changes a share by 10 to 60% of itself, and typically moves a centre by 0.1 eV, or by 0.3 for an early metal's d and 0.7 for a metal's p."}, "notes": ["Our DFT code projects the states on free atoms' orbitals, made orthogonal by Löwdin's method, and our own script averages over energy, so counts and shares are approximate.", "A shell's centre is the mean energy of the middle 80% of its filled states, over all its element's atoms, and its marks are the means around their 10% and 90% points. Its count includes its share of the bonds, so a formally empty shell has one too.", "What a shell has below the lowest energy that is counted, as in the 2s bands of N, O and F, is left out, so its count can be short.", "Energies are from the valence-band top, and states are counted down to −12 eV, or −17 for Rb 4p and Ba 5p. A shell may have gaps between its marks, so its centre is a mean and needn't be a level. Weight in a distant band can pull a mark far out, and the centre too.", "The shares of the highest filled and the lowest empty state are means over any states that are degenerate with them. Those within 0.3 eV can differ, since a flatter band nearby can outweigh that state.", "The rest of the states lies in shells that aren't named, such as most elements' outer s, or in no orbital, as between the atoms. Most metals' empty p shells aren't projected on, so their neighbours' counts and shares take in part of that weight.", "The empty d shell of Ba is projected on for the shares, and not for the counts.", "The d shell of Ba is wide enough to take in part of the neighbours' states, so its weight in the filled states can be too high.", "These states are calculated without spin–orbit coupling, which would split Ba 5p and Rb 4p.", "The remaining notes are on the crystal's structure and ground state.", "r²SCAN can choose the wrong magnetic order, or give one to a crystal that really has none."], "caution": "The crystal's structure or ground state is in some doubt; see the notes after the results.", "values": {"filled_shells": {"Rb 4p": {"electrons_per_atom": 6.0, "centre_eV": -8.79, "lower_mark_eV": -8.9, "upper_mark_eV": -8.7}, "Ba 5p": {"electrons_per_atom": 5.9, "centre_eV": -10.31, "lower_mark_eV": -10.5, "upper_mark_eV": -8.9}, "Pd 4d": {"electrons_per_atom": 7.9, "centre_eV": -2.9, "lower_mark_eV": -5.9, "upper_mark_eV": -0.7}, "F 2p": {"electrons_per_atom": 5.7, "centre_eV": -3.36, "lower_mark_eV": -5.4, "upper_mark_eV": -1.6}}, "shares_within_0.3_eV_of_the_valence_band_top_percent": {"Pd 4d": 57, "F 2p": 36, "Ba 5d": 1, "the rest": 6}, "shares_within_0.3_eV_of_the_conduction_band_bottom_percent": {"Pd 4d": 59, "F 2p": 36, "Ba 5d": 1, "the rest": 5}, "shares_of_the_highest_filled_state_percent": {"Pd 4d": 54, "F 2p": 41, "the rest": 5}, "shares_of_the_lowest_empty_state_percent": {"Pd 4d": 65, "F 2p": 29, "Ba 5d": 1, "the rest": 5}}, "structure": {"cell": {"a": 8.176, "b": 8.374, "c": 10.054}, "sites": [["Rb", "4e", 0, 0.25, 0.5823], ["Ba", "4a", 0, 0, 0], ["Pd", "4c", 0.25, 0.25, 0.25], ["F", "4e", 0, 0.25, 0.1788], ["F", "4e", 0, 0.25, 0.8584], ["F", "16j", 0.2095, 0.0855, 0.3842]], "relaxed_in": "r²SCAN", "starting_structure": "a calculated one from the Alexandria database"}, "ground_state": {"method": "r²SCAN", "program": "our DFT code", "energy_above_hull_meV_per_atom": 45, "magnetic_order": "antiferromagnetic"}, "notes_on_the_results": {"notes": ["The highest energy at which Rb 4p holds most of the states is −8.68 eV, and the next band begins 2.30 eV above that. The highest energy at which Ba 5p holds most of the states is −9.98 eV, and the next band begins 1.10 eV above that.", "The remaining notes are on the crystal's structure and ground state.", "Without a U, the gap in r²SCAN of a compound with moments on an open d shell can be several times too narrow."]}, "run_times": {"this_property": ["Our DFT code, r²SCAN single point with density of states, 2 runs (18 atoms, 5×5×5 k-mesh, 10×10×10 k-mesh for the density of states, spin-polarised): 3.8 to 4.0 min each on 16 vCPUs (Intel Xeon).", "Of these, the runs added for the analysis of the shells (methods run: r²SCAN) used 65 vCPU-minutes.", "Of these, the runs added for the analysis of the band edges (methods run: r²SCAN) used 61 vCPU-minutes.", "A calculation may also rest on runs that weren't added for it."]}}